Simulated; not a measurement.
{"formula": "La3YSe6", "space_group": "P2_1/c", "property": "point defect", "of": {"defect": "Se vacancy", "site": ["Se", "4e", 0.2563, 0.679, 0.0775]}, "method": {"name": "r²SCAN+rVV10 supercell at one k-point, searched from several starting structures in PBEsol, corrected for its size, and set against HSE06's band edges", "program": "VASP 6.6.1, with our DFT code for the band edges and the permittivity, and pydefect 0.10.1 for the correction", "known_error": "Seven anion vacancies' levels were 0.6 eV from measured ones on average; formation energies were 0.5 eV off for Schottky and Frenkel pairs, nearly all in halides, and a like calculation of neutral oxygen vacancies was 0.8 eV off."}, "notes": ["Charges from +2 to −2 were calculated, in a supercell of 60 atoms whose images lie 10.6 Å apart. There, at one mean-value k-point, away from Γ, VASP relaxed 14 defect structures with PBEsol, and then, with r²SCAN+rVV10, the best at each charge that the defect held. A relaxation stops, often at its first step in the second functional, once it is predicted to gain under 4 meV more in the first or 8 meV in the second, and that gain is counted. One that runs out of steps may have up to 50 meV left. The size correction (after Kumagai and Oba) uses a static permittivity taken as 20 to 22 by axis. In our DFT code's perturbation theory with r²SCAN a polar vibration is too near zero in frequency to fix the permittivity, and that vibration is taken as real and very soft. Of three sites it is on the one that is lowest at a charge of +2, by 0.03 and 0.08 eV in PBEsol. Its other charges were started only there, and on another site its levels may differ.", "The remaining notes are on the crystal's structure and ground state.", "The gap in r²SCAN+rVV10 is typically 20 to 30% too narrow, by our tests."], "caution": "Some of these results are doubtful; see the notes after them.", "values": {"host_band_gap_eV": 2.66, "stable_charges": [2, 1, 0, -1], "transition_levels": [{"charges": "+2/+1", "above_valence_band_eV": 1.65, "below_conduction_band_eV": 1.01}, {"charges": "+1/0", "above_valence_band_eV": 2.12, "below_conduction_band_eV": 0.54}, {"charges": "0/-1", "above_valence_band_eV": 2.31, "below_conduction_band_eV": 0.35}], "formation_energy_with_fermi_level_at_valence_band_top_eV": {"+2": -1.35, "+1": 0.3, "0": 2.42, "-1": 4.74, "-2": 7.7}, "formation_energy_with_fermi_level_in_mid_gap_eV": 1.31, "growth_for_these_energies": {"favours_the_defect": "most", "chemical_potentials_from_elements_at_0_K_eV": {"Se": -2.05}, "in_equilibrium_with": ["the phases into which the crystal would decompose, in its place", "solid La₂Se₃ (structure by analogy)", "solid LaYSe₃ from Alexandria", "solid La₄Y₁₁Se₂₂ (structure by analogy)"]}, "opposite_growth": {"chemical_potentials_from_elements_at_0_K_eV": {"Se": -0.52}, "in_equilibrium_with": ["the phases into which the crystal would decompose, in its place", "solid La₂Se₃ (structure by analogy)", "solid La₁₀Se₁₉ from the Materials Project"], "adds_to_formation_energy_eV": 1.54}, "unpaired_electrons": {"+2": 0, "+1": 1, "0": null, "-1": 1}, "capture_of_a_carrier": {"charge_before": 1, "captures": "hole", "zero_phonon_line_eV": 1.65, "relaxation_energy_eV": 0.57, "mean_phonon_energy_meV": 16, "huang_rhys_factor": null, "classical_barrier_to_nonradiative_capture_eV": 0.5, "emission_peak_if_radiative_eV": 1.08, "emission_width_at_300_K_eV": 0.41}}, "structure": {"cell": {"a": 7.087, "b": 7.842, "c": 12.654, "beta": 122.93}, "sites": [["La", "2a", 0, 0, 0], ["La", "4e", 0.2933, 0.0987, 0.7528], ["Y", "2d", 0.5, 0, 0.5], ["Se", "4e", 0.102, 0.0615, 0.258], ["Se", "4e", 0.2563, 0.679, 0.0775], ["Se", "4e", 0.4114, 0.188, 0.0766]], "relaxed_in": "r²SCAN+rVV10", "starting_structure": "a calculated one from the Alexandria database"}, "ground_state": {"method": "r²SCAN+rVV10", "program": "our DFT code", "energy_above_hull_meV_per_atom": 76, "magnetic_order": "none"}, "notes_on_the_results": {"notes": ["Aligned by the mean electrostatic potential, HSE06's valence-band top lies 0.24 eV below r²SCAN+rVV10's, and its conduction-band bottom 0.18 eV above r²SCAN+rVV10's, whose gap is 2.25 eV with the supercell's settings. Unless it is said below, a deep level stays put while those edges move, so its depth changes by that edge's shift.", "At a charge of +2, its nearest Y (at first 2.79 Å away) moves about 0.2 Å outwards, and its 3 nearest La (at first 2.94 to 3.22 Å away) move by up to 0.4 Å outwards. At a charge of +1, with one unpaired electron and 61% of the atoms' spin on one La and one Y, its nearest Y (at first 2.79 Å away) moves about 0.1 Å outwards, and its 3 nearest La (at first 2.94 to 3.22 Å away) move by up to 0.3 Å outwards and 0.3 Å inwards. At a charge of 0, its nearest Y (at first 2.79 Å away) moves about 0.05 Å inwards, and its 3 nearest La (at first 2.94 to 3.22 Å away) move by up to 0.2 Å outwards and 0.3 Å inwards. At a charge of −1, with one unpaired electron and 71% of the atoms' spin on four La, its nearest Y (at first 2.79 Å away) moves about 0.2 Å inwards, and its 3 nearest La (at first 2.94 to 3.22 Å away) move by up to 0.2 Å outwards and 0.5 Å inwards.", "These energies put the crystal 70 meV per atom above its competing phases of other formulas, so it is taken as level with them, which narrows the chemical potentials' range or fixes them.", "At a charge of +1 the defect can capture a hole from the valence-band top, which frees 1.65 eV. The atoms then move, by 17.8 amu^½ Å in mass-weighted distance, and give 0.57 eV to phonons, so the emission peaks at 1.08 eV. Of that relaxation, 0.17 eV is the correction for the cell's size, mostly for the ions' polarisation beyond it. The motion and its forces are only those within the cell. By the forces that set off that motion, the phonons' mean energy is 16 meV, and so the Huang–Rhys factor is 35. That makes the band 0.23 eV wide at half its height in the cold, and 0.41 eV at 300 K. The two states' parabolas cross 0.50 eV up, which is the classical barrier to capture without light. Any error in HSE06's gap passes into these energies. Stiff modes rule the phonons' mean energy, and far softer ones the atoms' motion, so that Huang–Rhys factor can't be trusted. In our tests in GaN, this method's emission peaks were 0.15 to 0.9 eV too low.", "The spin isn't settled, since with two unpaired electrons the charge of 0 lies only about 0.12 eV higher than with none. Much of the conduction-band bottom lies on La, whose 4f levels r²SCAN+rVV10 misplaces, so the defect's levels are less sure than usual.", "With the Fermi level less than 0.67 eV above the valence-band top its energy is below zero, so it would form until it had pushed the Fermi level back. No growth is in equilibrium with so unstable a crystal. Its own atoms' chemical potentials are on average 0.07 eV higher than those that are used, and one element's may be many times that, which would shift the formation energies, but not the levels.", "At a charge of −2, where it isn't stable, the last carriers may be the band's own, which only so small a cell holds near the defect. The charge 0 is stable by only 0.10 eV, which is within this method's error, so it may not be stable at all. Each charge's spin was chosen at a k-point that splits degenerate levels, and in PBEsol unless another came close there, so a higher one may be the true one. HSE06 often makes so wide a gap too narrow, by a few tenths of an eV or, in the widest, by over 2 eV, so levels may lie further from one edge or both than is given, and one just inside the true gap may be missed. The edges' error also passes into the formation energies of charged states, and of those with a shallow or localised carrier.", "The remaining notes are on the crystal's structure and ground state.", "The crystal lies 76 meV per atom above another structure of this formula, one built by analogy with a form of La₃LuSe₆, in space group Pnnm."]}, "run_times": {"this_property": ["Our DFT code, r²SCAN single point (20 atoms, 24 k-points): 26 s on 4 vCPUs (Intel Xeon).", "Our DFT code, r²SCAN single point (20 atoms, 72 k-points): 17 s on 16 vCPUs (Intel Xeon).", "Our DFT code, r²SCAN single point with band energies, 3 runs (20 atoms): from 14 s (36 k-points, bands at 4 k-points) to 28 s (24 k-points, bands at 10 k-points) on 16 vCPUs (Intel Xeon), summing to 69 s.", "Our DFT code, HSE06 single point with band energies (20 atoms, 24 k-points, bands at 1 k-point): 5.7 min on 32 vCPUs (Intel Xeon).", "Our DFT code, r²SCAN DFPT Γ-point phonons, permittivity and Born charges with their ground state (20 atoms, 24 k-points, further k-points of its own for the field's response): 3.4 min on 16 vCPUs (Intel Xeon).", "pydefect, finite-size charge corrections, 17 runs: 1 to 3 s each on 4 vCPUs, summing to 37 s.", "Its runs, timed or not, include those on the perfect crystal, and any on an element, but not those behind its hull of competing phases."]}}